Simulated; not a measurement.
{"formula": "MgSc2MoO6", "space_group": "P1", "property": "refractive index and optical absorption", "method": {"name": "r²SCAN+U by independent particles, moved to HSE06's gap, without excitons, local fields, phonons or spin–orbit coupling", "program": "dft", "known_error": "We have no test on magnets, and in our tests on 54 other crystals with direct gaps over 1.2 eV, it missed the refractive index measured below the gap by 3% on average."}, "notes": ["Those differ slightly, which adds to the error of any difference between the runs, and can by itself fail a check.", "In a magnet one shift for all transitions is crude, and those within an ion's own shell, which colour many such crystals, are missing.", "The onsets share the error of HSE06's gap. In our one test on a magnet of a 4d or 5d metal HSE06's gap was about 2 eV wider than the measured one, and in 44 magnetic insulators of 3d metals it missed by 0.7 eV on average.", "The remaining notes are on the crystal's structure and ground state.", "The gap in r²SCAN+U may be too narrow, but a U on Mo or W can also open a gap in a crystal that is really a metal.", "r²SCAN+U can choose the wrong magnetic order, or give one to a crystal that really has none."], "caution": "Some of these results are doubtful; see the notes after them.", "values": {"refractive_index_at_long_wavelengths": 2.14, "electronic_permittivity": 4.56, "refractive_index_at_589_nm": 2.26, "refractive_index_at_589_nm_by_polarisation": {"at 58° from b": 2.14, "at 34° from c": 2.28, "at 33° from b": 2.35}, "birefringence_at_long_wavelengths": 0.121, "birefringence_at_589_nm": 0.211, "abbe_number": null, "onset_of_direct_absorption_at_1_per_μm_eV": 2.08, "onset_above_band_gap_eV": 0.11, "onset_of_direct_absorption_at_10_per_μm_eV": 4.35, "direct_absorption_at_589_nm_per_μm": 1.2, "efficiency_of_an_ideal_solar_cell_0.5_μm_thick_by_direct_absorption_percent": 10.2}, "structure": {"cell": {"a": 5.254, "b": 5.256, "c": 5.57, "alpha": 117.36, "beta": 90.37, "gamma": 119.53}, "sites": [["Mg", "1a", 0, 0, 0], ["Sc", "1a", 0.2052, 0.4234, 0.6326], ["Sc", "1a", 0.7142, 0.4241, 0.1383], ["Mo", "1a", 0.5073, 0.0109, 0.5181], ["O", "1a", 0.1089, 0.505, 0.3098], ["O", "1a", 0.3007, 0.1933, 0.8045], ["O", "1a", 0.3989, 0.1902, 0.3172], ["O", "1a", 0.6018, 0.91, 0.8107], ["O", "1a", 0.7853, 0.9049, 0.3196], ["O", "1a", 0.8987, 0.5106, 0.8154]], "relaxed_in": "r²SCAN+U (U = 2.7 eV on Mo)", "starting_structure": "a calculated one from the Alexandria database"}, "ground_state": {"method": "r²SCAN+U", "program": "dft", "energy_above_hull_meV_per_atom": 53, "magnetic_order": "antiferromagnetic"}, "notes_on_the_results": {"notes": ["Every transition is moved up by 0.22 eV, which makes the least direct gap 2.02 eV, as in HSE06. The band gap in HSE06 is 1.97 eV, and without phonons nothing is absorbed between the two.", "The transition across r²SCAN+U's least direct gap is weak: its Kane energy 2|p|²/m is 0.01 eV, as a mean over polarisations. No transition at that point up to 3.0 eV higher has a mean Kane energy of 1 eV.", "Some polarisation reaches 1 per μm at 2.03 eV, but from 2.41 to 2.94 eV none does, and only at 3.09 eV do they all. The first polarisation lies at 40° from c and the last at 44° from a, 86° apart. In between, the strongest absorption falls back to 0.00 per μm, at 2.56 eV.", "Up to 9 eV, the mean ε₂, smoothed, has peaks of 0.36 at 2.2 eV, 0.24 at 3.1 eV, 2.2 at 4.9 eV and 6.0 at 6.9 eV.", "Light of 589 nm lies above the direct gap, so the index there is the real part of a complex one, which we haven't tested and which can change fast with the wavelength. The mean index doesn't rise from 656 nm to 486, where it is 2.22 and 2.21, so it has no Abbe number.", "Sunlight (AM1.5G) offers 15.2 mA/cm² above the band gap of 1.97 eV, of which a film 500 nm thick on a mirror, with no reflection at its front, absorbs 6.7. With only the radiative loss of a perfect absorber with that gap, a film's efficiency would be 10.2%.", "A weaker band lies below the main absorption, and the onset at 1 per μm may be either's.", "HSE06 can hold up moments and open a false gap in a compound of a 4d or 5d metal that is really a metal, as many ruthenates and molybdates are."]}, "run_times": {"this_property": ["HSE06 single point with band energies (20 atoms, 32 k-points, bands at 1 k-point, spin-polarised): 83 s on 16 vCPUs (AMD EPYC).", "PBEsol+U single point, 2 runs (20 atoms, 12 k-points, spin-polarised): 11 s each on 4 vCPUs (AMD EPYC).", "PBEsol+U search for the lowest filling of the orbitals (20 atoms, 12 k-points, spin-polarised, light settings): 41 s on 4 vCPUs (AMD EPYC).", "HSE06 single point with band energies (20 atoms, 32 k-points, bands at 1 k-point, spin-polarised): 4.4 min on 16 vCPUs (AMD EPYC).", "r²SCAN+U single point with independent-particle optics, 2 runs (20 atoms, 196 k-points, spin-polarised): 2.5 min (1 k-point for the optics, 58 empty bands) and 17 min (83 empty bands) on 16 vCPUs (AMD EPYC).", "Together these used 6.7 vCPU-hours."]}}